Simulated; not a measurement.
{"formula": "SrCa3Br8", "space_group": "R-3m", "property": "spin–orbit splittings at the band edges", "method": {"name": "r²SCAN with spin–orbit coupling", "program": "dft", "known_error": "In our tests on 11 semiconductors with no atom heavier than tellurium, r²SCAN's split-off energies were typically 5% under the measured ones (in Carrier and Wei, arXiv:cond-mat/0403409), while its gaps are usually too narrow, and its spin splittings have had only one test against measurement (Sakano et al., arXiv:1205.3005)."}, "notes": ["The bands, and so the gap, were made self-consistent with spin–orbit coupling, with no atom moved.", "The crystal has an inversion, which with time reversal keeps every level twofold, so no band's spins are split.", "The remaining notes are on the crystal's structure and ground state.", "The gap of a halide in r²SCAN+rVV10 is typically 25 to 35% too narrow, by our tests."], "caution": "Some of these results are doubtful; see the notes after them.", "structure": {"cell": {"a": 8.642, "c": 18.519}, "sites": [["Sr", "3a", 0, 0, 0], ["Ca", "9e", 0.5, 0, 0], ["Br", "6c", 0, 0, 0.2502], ["Br", "18h", 0.1599, 0.8401, 0.583]], "relaxed_in": "r²SCAN+rVV10", "starting_structure": "a calculated one from the Alexandria database"}, "values": {"r²SCAN_gap_without_the_coupling_eV": 4.94, "r²SCAN_gap_with_the_coupling_eV": 4.86, "valence_top_at": "Γ", "conduction_bottom_at": "Γ", "valence_spin_splitting_meV": 0, "valence_spin_splitting_coefficient_α_eV_Å": 0, "conduction_spin_splitting_meV": 0, "conduction_spin_splitting_coefficient_α_eV_Å": 0}, "ground_state": {"method": "r²SCAN+rVV10", "program": "dft", "energy_above_hull_meV_per_atom": 20, "magnetic_order": "none"}, "notes_on_the_results": {"notes": ["Without the coupling, the valence edge at Γ has three levels within 433 meV. With it, the second pair of levels there lies 349 meV lower than the first, and the third 563 meV lower. The closest fit to one threefold level has a split-off energy of 265 meV. That doesn't count as a value, since levels so far apart may be unrelated, and fit by chance.", "Without the coupling, the conduction edge isn't a threefold level that lies clear of the other bands, so it gets no split-off energy."]}, "run_times": {"this_property": ["r²SCAN single point, 2 runs (12 atoms): 9 s (3×3×3 k-mesh) and 19 s (98 k-points) on 4 vCPUs (Intel Xeon).", "r²SCAN single point with band energies, 2 runs (12 atoms, 3×3×3 k-mesh): 11 s (bands at 3 k-points) and 31 s (bands at 42 k-points) on 4 vCPUs (Intel Xeon).", "r²SCAN+SOC single point with band energies (12 atoms, 3×3×3 k-mesh, with a search for the band edges over many further k-points): 25 s on 16 vCPUs (Intel Xeon).", "Together these used 11 vCPU-minutes."]}}